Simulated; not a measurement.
{"formula": "BaGa2Te4", "space_group": "Cccm", "property": "refractive index and optical absorption", "method": {"name": "r²SCAN+rVV10 by independent particles, moved to HSE06's gap, without excitons, local fields, phonons or spin–orbit coupling", "program": "dft", "known_error": "In our tests on 54 crystals with direct gaps over 1.2 eV, it missed the refractive index measured below the gap by 3% on average, while Abbe numbers were about a quarter too high, and absorption near the edge was often only half the measured."}, "notes": ["If p, d or f levels of Te form a band edge, spin–orbit coupling mixes them, which can brighten a weak or forbidden transition, though not one that parity forbids, and can shrink the spread between polarisations.", "The onsets share the error of HSE06's gap. In our tests on 150 semiconductors to which it gave 1 to 4 eV, HSE06 missed the measured gap by 0.3 eV on average, and was up to about 1 eV too narrow in ionic ones.", "Coordinates of k are in the reciprocal axes of the conventional cell.", "The remaining notes are on the crystal's structure and ground state.", "Without spin–orbit coupling, a narrow gap in r²SCAN+rVV10 of a compound of Sb, Te, Hg or Tl can be too wide as well as too narrow.", "With spin–orbit coupling a gap in r²SCAN+rVV10 is usually too narrow, so it needn't be nearer the real one than the gap without."], "caution": "Some of these results are doubtful; see the notes after them.", "values": {"refractive_index_at_long_wavelengths": 2.75, "electronic_permittivity": 7.59, "refractive_index_at_589_nm": 3.17, "refractive_index_at_589_nm_by_polarisation": {"along a": 3.4, "along b": 3.03, "along c": 3.07}, "birefringence_at_long_wavelengths": 0.273, "birefringence_at_589_nm": 0.364, "abbe_number": null, "onset_of_direct_absorption_at_1_per_μm_eV": 2.4, "onset_above_band_gap_eV": 1.19, "onset_of_direct_absorption_at_10_per_μm_eV": 2.62, "direct_absorption_at_589_nm_per_μm": 0.13, "efficiency_of_an_ideal_solar_cell_0.5_μm_thick_by_direct_absorption_percent": 7.6}, "structure": {"cell": {"a": 6.743, "b": 12.023, "c": 12.06}, "sites": [["Ba", "4a", 0, 0, 0.25], ["Ga", "8l", 0.0007, 0.2551, 0], ["Te", "8k", 0.25, 0.25, 0.1686], ["Te", "8l", 0.2433, 0.9186, 0]], "relaxed_in": "r²SCAN+rVV10", "starting_structure": "a calculated one from the Alexandria database"}, "ground_state": {"method": "r²SCAN+rVV10", "program": "dft", "energy_above_hull_meV_per_atom": 0, "magnetic_order": "none"}, "notes_on_the_results": {"notes": ["Every transition is moved up by 0.45 eV, which makes the least direct gap 1.34 eV, as in HSE06. The band gap in HSE06 is 1.21 eV, and without phonons nothing is absorbed between the two.", "The transition across r²SCAN+rVV10's least direct gap, at the zone-boundary point k = (0, 1, 0), is forbidden or nearly so: its Kane energy 2|p|²/m is under 0.01 eV. The first transition at that point whose mean Kane energy is 1 eV or more lies 1.52 eV higher.", "Direct absorption that is under 1 per μm, but can still matter in a thick piece, begins at the least direct gap of 1.34 eV.", "Some polarisation reaches 1 per μm at 2.28 eV, and at 2.50 eV all of them do, a spread of 0.22 eV. By axis, it is first reached at 2.50 eV along a, 2.47 eV along b and 2.28 eV along c.", "Up to 8 eV, the mean ε₂, smoothed by 0.1 eV, has peaks of 8.9 at 3.8 eV and 13 at 5.5 eV.", "Light of 589 nm lies above the direct gap, so the index there is the real part of a complex one, which we haven't tested and which can change fast with the wavelength. The mean index rises by 0.6970 from 656 to 486 nm, for an Abbe number of 3.1, which doesn't count, since the crystal absorbs at or near those wavelengths.", "Sunlight (AM1.5G) offers 39.5 mA/cm² above the band gap of 1.21 eV, of which a film 500 nm thick on a mirror, with no reflection at its front, absorbs 9.5 by direct transitions. With only the radiative loss of a perfect absorber with that gap, a film's efficiency would be 7.6%.", "Spin–orbit coupling, which is left out, narrows the least direct gap by 0.08 eV, and may move the onsets by as much."]}, "run_times": {"this_property": ["HSE06 single point with band energies (14 atoms, 32 k-points, bands at 1 k-point): 26 s on 32 vCPUs (AMD EPYC).", "r²SCAN+rVV10 single point with independent-particle optics, 2 runs (14 atoms, 81 k-points): 58 s (1 k-point for the optics, 34 empty bands) and 16 min (94 empty bands, k·p interpolation between the k-points) on 4 vCPUs (AMD EPYC).", "Together these used 80 vCPU-minutes."]}}